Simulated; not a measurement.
{"formula": "Mo2C", "space_group": "Pbcn", "property": "relaxed structure and ground state", "method": {"name": "OFR2", "program": "VASP 6.6.1", "in_general": "The crystal is relaxed with density functional theory in VASP, a plane-wave PAW code, using OFR2, a meta-GGA functional that takes the density's Laplacian in place of the orbitals' kinetic energy, with spin. DFT starts from a learned potential's guess (PET-MAD or PET-OMat) where that lies near the starting structure, and from the starting structure too where the guess goes far. A few collinear magnetic orders are tried wherever a moment survives, and the relaxation keeps the starting symmetry unless such an order lowers it. All this is at 0 K, for perfectly ordered crystals, without zero-point energy, spin–orbit coupling, a Hubbard U or long-range dispersion forces. VASP gives the energies, forces and stresses, and our own optimiser moves the atoms and the cell, with the stress corrected for the finite cutoff. In our tests 14 of 17 magnets with up to four atoms gave a result, for 4 to 38 core-hours each, and most larger ones hadn't after three hours on 16 CPUs. Its stress missed its energy's slope by enough to move the volumes of elemental H, Mn and Fe by 4 to 5%, and its forces on Zr were noisy by up to 0.08 eV/Å. Two elements that it doesn't take here converged in it to energies that seem too low by over 0.1 eV per atom, and a compound could do the same.", "caveats": ["In our tests this functional took one or more elements, which it isn't run on, to energies that seem too low by over 0.1 eV per atom. A compound could do the same."]}, "structure": {"cell": {"a": 4.712, "b": 6.039, "c": 5.199}, "sites": [["Mo", "8d", 0.2438, 0.1215, 0.0795], ["C", "4c", 0, 0.3778, 0.25]], "relaxed_in": "OFR2", "starting_structure": "a calculated one from the Materials Project", "before_relaxation": {"space_group": "Pbcn", "cell": {"a": 4.729, "b": 6.053, "c": 5.21}, "sites": [["Mo", "8d", 0.2455, 0.122, 0.0795], ["C", "4c", 0, 0.3775, 0.25]]}}, "values": {"volume_Å3_per_atom": 12.33, "density_g_per_cm3": 9.15, "formation_energy_eV_per_atom": -0.168, "band_gap_eV": 0.0, "magnetic_order": "none"}, "notes_on_the_results": {"notes": ["Relaxed Mo₂C: space group Pbcn, 12 atoms in the primitive cell, 12.33 Å³ per atom, 9.15 g/cm³", "Neighbours: Mo has 3 C (2 at 2.10 and 1 at 2.12 Å) and 12 Mo at 2.85 to 3.03 Å. C has 6 Mo (4 at 2.10 and 2 at 2.12 Å) [CMo₆ octahedron].", "Formation energy: −0.168 eV per atom, from bcc Mo (space group Im-3m) and graphite (space group P6_3/mmc).", "Magnetism: no moments. No lower state came from starting with parallel spins.", "Band gap (OFR2): none, so it is a metal. The density of states at the Fermi level, averaged over about 0.1 eV, is 0.53 per eV per atom."]}, "run_times": {"this_calculation": ["VASP, OFR2 single point, 2 runs (12 atoms, light settings): 3.4 min (36 k-points, spin-polarised) and 4.9 min (160 k-points) on 4 vCPUs (AMD EPYC).", "VASP, OFR2 single point, 2 runs (12 atoms): 2.2 min (160 k-points, spin-polarised, light settings) and 4.4 min (300 k-points) on 16 vCPUs.", "The learned potential PET-OMat, finite-difference Hessian to precondition DFT's relaxation, 2 runs (12 atoms): 9 to 11 s each on 4 vCPUs.", "VASP, OFR2 relaxation, 2 runs (12 atoms): 3.6 min (150 k-points, 4 steps) and 7.9 min (300 k-points, 3 steps) on 16 vCPUs.", "VASP, OFR2 single point with band energies (12 atoms, 300 k-points, bands at 148 k-points): 6.6 min on 16 vCPUs (AMD EPYC).", "Together these used 7.2 vCPU-hours."]}}